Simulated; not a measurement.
{"formula": "YInTe2", "space_group": "C2/m", "property": "relaxed structure and formation energy", "method": {"name": "r²SCAN+rVV10", "program": "our DFT code"}, "notes": ["A learned potential took the relaxation's first steps, and DFT finished it. No distortion of lower symmetry was looked for, except any that an order of spins or orbitals brings, so the crystal may be unstable against one.", "The values with spin–orbit coupling rest on a further run, with no atom moved. All the others leave it out. In our tests on six compounds, our DFT code and VASP differed by 0.01 eV per atom on average in the coupling's effect on the formation energy.", "The hull is built from a list of measured and predicted phases of these elements, in the same method. Most of those were relaxed by a learned potential and then loosely by DFT, which in a few left the potential's cell as it was.", "In our tests the cohesive energies of 22 transition metals missed by 0.4 eV per atom on average, and a compound carries its elements' errors in proportion.", "A label such as Te1 counts that element's sites, in the structure's order.", "The formation energy is relative to hcp Y (ferromagnetic in r²SCAN+rVV10, unlike the real metal; the moments lower that metal by about 40 meV per Y atom), fcc In and trigonal Te.", "Without spin–orbit coupling, a narrow gap in r²SCAN+rVV10 of a compound of Sb, Te, Hg or Tl can be too wide as well as too narrow.", "With spin–orbit coupling a gap in r²SCAN+rVV10 is usually too narrow, so it needn't be nearer the real one than the gap without."], "structure": {"cell": {"a": 16.956, "b": 4.356, "c": 7.592, "beta": 100.57}, "sites": [["Y", "4i", 0.2483, 0, 0.2505], ["In", "4i", 0.4803, 0, 0.6982], ["Te", "4i", 0.143, 0, 0.5398], ["Te", "4i", 0.3559, 0, 0.9612]], "relaxed_in": "r²SCAN+rVV10", "before_relaxation": {"source": "a calculated one from the Alexandria database", "space_group": "C2/m", "cell": {"a": 17.135, "b": 4.405, "c": 7.658, "beta": 100.72}, "sites": [["Y", "4i", 0.2481, 0, 0.2515], ["In", "4i", 0.4805, 0, 0.7011], ["Te", "4i", 0.1434, 0, 0.54], ["Te", "4i", 0.3542, 0, 0.961]]}}, "values": {"formation_energy_eV_per_atom": -1.113, "energy_above_hull_meV_per_atom": 50, "cohesive_energy_eV_per_atom": 4.11, "band_gap_eV": 0.8, "gap_is_direct": true, "least_direct_gap_eV": 0.8, "density_g_per_cm3": 5.53, "volume_Å3_per_atom": 34.45, "magnetic_order": "none", "formation_energy_with_spin_orbit_eV_per_atom": -1.103, "band_gap_with_spin_orbit_eV": 0.69, "least_direct_gap_with_spin_orbit_eV": 0.69, "dimensions_of_bonding": 3, "is_polar": false, "nearest_neighbours_Å": {"Y–Te": 3.07, "In–Te": 3.16}, "neighbours": {"Y": "6 Te (3 at 3.07 and 3 at 3.10 Å) [YTe₆ octahedron]", "In": "4 Te (1 at 3.16, 2 at 3.32 and 1 at 3.43 Å) and 1 In at 3.20 Å [InTe₄, with angles of 82, 85, 94 and 139°; 2 more Te at 3.87 Å]", "Te1": "3 Y (1 at 3.07 and 2 at 3.10 Å) and 2 In at 3.32 Å", "Te2": "3 Y (2 at 3.07 and 1 at 3.10 Å) and 2 In at 3.16 and 3.43 Å"}, "lowest_mixture_of_other_formulas": [{"formula": "Y2Te3", "space_group": "Fddd", "share_of_atoms": 0.625, "formation_energy_eV_per_atom": -1.685, "structure_is_from": "the Materials Project"}, {"formula": "In4Te3", "space_group": "Pnnm", "share_of_atoms": 0.292, "formation_energy_eV_per_atom": -0.377, "structure_is_from": "the Materials Project"}, {"formula": "In", "share_of_atoms": 0.083}], "energy_above_that_mixture_meV_per_atom": 50}, "notes_on_the_results": {"notes": ["Through its 6 Te, Y shares edges with 6 Y and 3 In, and corners with 6 In. Through its 4 Te, In shares edges with 3 Y and 1 In, and corners with 6 Y and 2 In (In–Te–In 82°).", "Another structure of this formula, one built by analogy with a form of TlYTe₂, in space group R-3m, lies 31 meV per atom below the crystal. That structure has a formation energy of −1.144 eV per atom and 33.3 Å³ per atom, and is listed with 4 atoms in its primitive cell. On its own mesh of k-points, that structure's gap is 0.1 eV in r²SCAN+rVV10 (a full calculation, which looks between those k-points, may find it up to 1 eV narrower, or closed).", "No moments survive from a start with parallel spins.", "The band gap is direct, at the zone-boundary point k = (1, 0, 0). Here k is in the reciprocal axes of the conventional cell."], "on_the_method": {"known_error": "On compounds with a large volume per atom in our tests, it missed measured formation enthalpies by 0.06 eV per atom and volumes by 1.7% on average. Its competing phases and elements may have used any of our builds. Put on one zero, their energies agreed within 0.13 meV per atom in nine of ten, but about one magnetic run in fifty ended in another state."}}, "run_times": {"relaxation_and_ground_state": ["The learned potential PET-MAD, first guess at the structure, which DFT may not use (8 atoms): 14 s on 4 vCPUs (AMD EPYC).", "Our DFT code, r²SCAN+rVV10 single point, 3 runs (8 atoms): from 9 s (36 k-points, spin-polarised) to 14 s (162 k-points) on 4 vCPUs (AMD EPYC), summing to 32 s.", "Our DFT code, r²SCAN+rVV10 single point (8 atoms, 192 k-points): 6 s on 16 vCPUs (AMD EPYC).", "Our DFT code, r²SCAN+rVV10 relaxation (8 atoms, 80 k-points, 6 steps): 11 s on 16 vCPUs (AMD EPYC).", "Our DFT code, r²SCAN+rVV10 single point with band energies (8 atoms, 96 k-points, bands at 143 k-points): 9 s on 16 vCPUs (AMD EPYC).", "Our DFT code, r²SCAN+rVV10 single point with band energies (8 atoms, 96 k-points, bands at 20 k-points): 15 s on 4 vCPUs (AMD EPYC).", "Our DFT code, r²SCAN+rVV10+SOC single point with band energies, 2 runs (8 atoms, 48 k-points): 10 s (bands at 11 k-points) and 11 s (with a search for the band edges over many further k-points) on 16 vCPUs (AMD EPYC).", "Together these used 17 vCPU-minutes."]}}